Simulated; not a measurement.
{"formula": "CdSiP2", "space_group": "I-42d", "property": "a first look at the mean thermal expansion and, from orthorhombic up, each axis's", "method": {"name": "quasi-harmonic phonons in a learned potential, starting from the crystal as relaxed in r²SCAN", "program": "the learned potential PET-OMAD", "settings": {"potential": "PET-OMAD"}, "run_in": "PET-OMAD", "by_quantity": ["bulk modulus: PET-OMAD, Reuss's bound at 300 K, on a structure that the potential relaxed and DFT didn't", "Grüneisen parameter: PET-OMAD, quasi-harmonic to first order, on a structure that the potential relaxed and DFT didn't, at 300 K", "heat capacity: PET-OMAD, quasi-harmonic to first order, at constant pressure, on a structure that the potential relaxed and DFT didn't, at 300 K", "linear thermal expansion: PET-OMAD, quasi-harmonic to first order, on a structure that the potential relaxed and DFT didn't, at 300 K; a mean over directions"], "in_general": "The potential, not DFT, relaxes the crystal, whose phonons are calculated with it pulled and pushed. Grüneisen's relation gives the expansion, at the volume of 0 K. A potential's phonons can change erratically with strain. Which axis expands most is often wrong. The potential gives the forces and stresses. Our own scripts relax the crystal and take its compliance and force constants by finite differences, phonopy interpolates those, and the scripts sum over the modes.", "caveats": ["In our test PET-OMAD ranked the axes rightly for only 11 of 22 crystals. It leaves out electrons, spins, defects, melting and other changes of phase, and any anharmonicity beyond the modes' shift with strain.", "This first-order formula was chosen here over the full quasi-harmonic one because it matched measured expansions better, and this crystal may have been among those compared."]}, "caution": "Some of these results are doubtful; see the notes after them.", "structure": {"cell": {"a": 5.696, "c": 10.476}, "sites": [["Cd", "4a", 0, 0, 0], ["Si", "4b", 0, 0, 0.5], ["P", "8d", 0.2963, 0.25, 0.125]], "relaxed_in": "r²SCAN", "starting_structure": "a calculated one from the Open Quantum Materials Database"}, "values": {"mean_linear_thermal_expansion_at_300_K_by_a_learned_potential_in_10⁻⁶/K": 0.1, "mean_linear_thermal_expansion_from_300_to_1000_K_by_a_learned_potential_in_10⁻⁶/K": null, "mean_Grüneisen_parameter_at_300_K_by_a_learned_potential": 0.02, "thermal_pressure_coefficient_at_300_K_by_a_learned_potential_in_MPa/K": 0.03, "Reuss_bulk_modulus_at_300_K_by_a_learned_potential_in_GPa": "78.7 (and 81.0 at 0 K without vibrations)", "heat_capacity_at_constant_pressure_at_300_K_by_a_learned_potential_in_J/(K·mol_of_atoms)": 21.4, "thermal_expansion_along_a_at_300_K_by_a_learned_potential_in_10⁻⁶/K": 16.1, "thermal_expansion_along_b_at_300_K_by_a_learned_potential_in_10⁻⁶/K": 16.1, "thermal_expansion_along_c_at_300_K_by_a_learned_potential_in_10⁻⁶/K": -31.8}, "notes_on_the_results": {"notes": ["Thermal expansion, quasi-harmonic to first order, in the learned potential PET-OMAD, which learned PBEsol. The potential itself relaxed the crystal, to 20.92 Å³ per atom, and every value here is for that structure, which DFT didn't relax. The phonons are on a dense mesh, with the crystal pulled and pushed a little. The axes are those of its cell in I-42d, with a = 5.64 and c = 10.52 Å. The values along them are very unsure: the length of our pulls alone can part two equivalent directions by 10 × 10⁻⁶/K, as it did when hcp Zr was treated as orthorhombic. In our test PET-OMAD ranked the axes rightly for only 11 of 22 crystals. It leaves out electrons, spins, defects, melting and other changes of phase, and any anharmonicity beyond the modes' shift with strain.", "At 300 K the mean linear coefficient is 0.1 × 10⁻⁶/K: 16.1 across c and −31.8 along c. The mean coefficient is −3.2 at 100 K, −1.0 at 200 K, 0.6 at 400 K and 0.9 at 500 K. By 700 K its length along an axis has changed by over 1.7%, beyond which this first-order theory isn't trusted. At face value, and if the crystal stays solid, it gives an average of 1.0 from 300 to 1000 K, which isn't counted as a result. The modes and the stiffness are kept as at 0 K, so a real crystal's coefficient usually rises further when hot.", "At 300 K the coefficient is the mean Grüneisen parameter, 0.02, times the heat capacity, 1.69 J/(K cm³), over three times the bulk modulus, 78.6 GPa by Reuss's bound, all at the volume that zero-point motion gives at 0 K. The first two multiply to the thermal pressure coefficient, by which the pressure rises at fixed volume: 0.03 MPa/K.", "The lowest third of the modes, at 86 cm⁻¹ on average and with 63% of their kinetic energy on Cd, have a Grüneisen parameter of −1.70, and add −4.7 × 10⁻⁶/K to the mean coefficient. For the middle third (252 cm⁻¹, 71% on P) those are 0.84 and 2.1, and for the highest (430 cm⁻¹, 57% on P) 1.36 and 2.7.", "Modes with a negative Grüneisen parameter, which stiffen as the crystal swells, take 4.7 × 10⁻⁶/K from the mean coefficient, which is 98% of what the rest adds. They lie at 65 cm⁻¹ on average, with 76% of their kinetic energy on Cd.", "If the cell were held, the thermal pressure would grow by 0.76 across c and −1.06 along c, in MPa/K. The compliances that turn that into strain, at the volume of 0 K, are S₁₁ + S₁₂ = 11.0, S₁₃ = −7.24 and S₃₃ = 19.6 per TPa.", "Zero-point motion changes the static crystal's volume by +0.42%, and warming to 300 K by a further −0.15%. That takes the bulk modulus from the static crystal's 81.0 GPa to 78.7. The heat capacity at 300 K is 21.4 J/(K·mol of atoms) at constant volume, and 21.4 at constant pressure."], "on_the_method": {"caveats": ["The phonons are on a dense mesh, with the crystal pulled and pushed a little. The axes are those of its cell in I-42d, with a = 5.64 and c = 10.52 Å. The values along them are very unsure: the length of our pulls alone can part two equivalent directions by 10 × 10⁻⁶/K, as it did when hcp Zr was treated as orthorhombic."]}}, "run_times": {"this_calculation": ["The learned potential PET-OMAD, relaxation (8 atoms): 11 s on 4 vCPUs (AMD EPYC).", "The learned potential PET-OMAD, relaxation, and quasi-harmonic phonons in supercells (8-atom unit cell): 87 s on 4 vCPUs (AMD EPYC).", "Together these used 6.5 vCPU-minutes."]}}